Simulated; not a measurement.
{"formula": "TiNbCu2Si4", "space_group": "P4mm", "property": "optical response and colour of a metal", "method": {"name": "r²SCAN", "program": "dft", "known_error": "In our tests on 21 metals, its reflectance near 633 nm missed the measured one by 4 percentage points in the median, but by 19 to 28 in copper, TiN and AuAl₂, and in an earlier test by 38 in VN."}, "notes": ["The spectrum is that of independent particles, without local fields or spin–orbit coupling. The free electrons' damping isn't calculated, but taken as 0.1 eV. The transitions between bands are smeared by 0.1 eV, and their lifetimes, which would smooth peaks and dips, are left out.", "A reflectance is a flat surface's at normal incidence, and the colour is that of its mirror reflection in daylight. They and ε are means over polarisations. The film is free-standing and has that mean ε, and the sunlight is AM1.5G. The sphere is far smaller than the wavelength, and a value for a range is a mean over photon energy.", "r²SCAN puts the filled d bands of Cu too high, so any transitions from them begin too low, in a true metal by some tenths of an eV.", "The lowest plasmon is taken as the first energy at which ε₁ rises through zero with an ε₂ under 2, or under 5 if that zero is sharp. The strongest peak of energy loss can lie far higher. Over 8 eV ε₁ often grazes zero, so the plasmon can be many eV wide, and another zero could have counted. Its energy hasn't been tested against measurement."], "structure": {"cell": {"a": 3.564, "c": 8.679}, "sites": [["Ti", "1a", 0, 0, 0], ["Nb", "1b", 0.5, 0.5, 0.4565], ["Cu", "2c", 0.5, 0, 0.7366], ["Si", "1a", 0, 0, 0.5528], ["Si", "1b", 0.5, 0.5, 0.9217], ["Si", "2c", 0.5, 0, 0.2257]], "relaxed_in": "r²SCAN", "starting_structure": "a calculated one from the Open Quantum Materials Database"}, "values": {"unscreened_plasma_energy_of_free_electrons_eV": 2.89, "least_unscreened_plasma_energy_over_polarisations_eV": 1.55, "polarisation_of_plasmon_and_onset": "across c", "lowest_plasmon_eV": 19.09, "interband_onset_eV": null, "reflectance_percent": {"450 nm": 51, "550 nm": 50, "633 nm": 57, "650 nm": 58}, "permittivity_at_633_nm": {"ε1": 4.6, "ε2": 29}, "interband_ε2": {"0.5 eV": 27, "0.75 eV": 29, "1 eV": 25, "1.25 eV": 27, "1.5 eV": 27, "2 eV": 27, "3 eV": 19, "5 eV": 14}, "colour_CIELAB": {"L*": 77, "a*": 4, "b*": 1, "C*": 4}, "sunlight_absorbed_by_an_opaque_piece_percent": 46, "daylight_through_a_10_nm_film_percent": 20, "width_of_hyperbolic_range_eV": 0.0, "absorption_of_a_small_sphere_in_water_um2_per_um3": {"400 to 700 nm": 10, "700 to 1350 nm": 3.3}, "mean_interband_ε2_from_800_to_2500_nm": 27}, "ground_state": {"method": "r²SCAN", "program": "dft", "energy_above_hull_meV_per_atom": 0, "magnetic_order": "none"}, "notes_on_the_results": {"notes": ["The free electrons' plasma energy is 2.89 eV (3.4 across c and 1.6 along c). The plasmon is given for light polarised across c, where the crystal conducts best. That polarisation's ε₁ first rises through zero at 0.56 eV, but with an ε₂ of 25 that is too damped to count as a plasmon. The lowest zero that is sharp, or has little loss, is the plasmon at 19.09 eV.", "Up to 8 eV, the mean ε₂ of the transitions between bands has a local peak of 32 at 1.8 eV. For light polarised across c, the ε₂ of the transitions between bands is already over 1 at 0.3 eV, the lowest energy that is looked at, so no onset is given. A clear window, in which it stays under 1 just above the plasmon, is looked for only where the plasmon lies under 5 eV.", "At 633 nm, depending on the polarisation, it reflects 56% across c and 60% along c, a contrast of 4 points.", "The absorption of a small sphere of it in water has no strong, clear peak between 0.5 and 5 eV, but rises to 38 μm² per μm³ by 5 eV. The sphere's plasmon needs ε₁ near −3.5 and a small ε₂.", "From 4.06 eV to 4.80 eV, ε₁ is negative for one polarisation and positive for another, and that is the widest of several such stretches. But to count as hyperbolic it has to be larger in size than ε₂ in both, and no such range is 0.05 eV wide. Within that stretch it comes nearest at 4.44 eV, where ε is 1.7 + 15i across c and −0.77 + 13i along c."]}, "run_times": {"this_property": ["r²SCAN single point with independent-particle optics (8 atoms, 576 k-points, 85 bands, k·p interpolation between the k-points): 92 s on 4 vCPUs (AMD EPYC)."]}}